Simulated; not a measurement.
{"formula": "ZnSc2O4", "space_group": "Fd-3m", "property": "point defect", "of": {"defect": "Li on Zn's site"}, "method": {"name": "DD-RSH-CAM supercell at one k-point, with the atoms held where r²SCAN left them after a search in PBEsol, and corrected for its size", "program": "VASP 6.6.1, with our DFT code for the band gap and the permittivities, and pydefect 0.10.1 for the correction", "known_error": "Four deep acceptors' levels were 0.4 to 1.2 eV deeper than measured."}, "notes": ["Charges from +1 to −1 were calculated, in a supercell of 84 atoms whose images lie 10.7 Å apart. There, at one mean-value k-point, away from Γ, VASP relaxed nine defect structures with PBEsol, and then, with r²SCAN, the best at each charge that the defect held. A relaxation stops, often at its first step in the second functional, once it is predicted to gain under 4 meV more in the first or 8 meV in the second, and that gain is counted. One that runs out of steps may have up to 50 meV left. The size correction (after Kumagai and Oba) uses a static permittivity of 15.5.", "This Li has no valence electron left to give once the defect's charge is −1, so at +1 the further holes are on the host's atoms. Only the nearest neighbours are listed, so longer bonds may be left out.", "The remaining notes are on the crystal's structure and ground state.", "The gap in r²SCAN is typically 20 to 30% too narrow, by our tests."], "caution": "Some of these results are doubtful; see the notes after them.", "values": {"host_band_gap_eV": 6.41, "stable_charges": [1, 0, -1], "transition_levels": [{"charges": "+1/0", "above_valence_band_eV": 1.25, "below_conduction_band_eV": 5.16}, {"charges": "0/-1", "above_valence_band_eV": 1.41, "below_conduction_band_eV": 5.0}]}, "structure": {"origin_choice": 2, "cell": {"a": 8.727}, "sites": [["Zn", "8a", 0.125, 0.125, 0.125], ["Sc", "16d", 0.5, 0.5, 0.5], ["O", "32e", 0.2587, 0.2587, 0.2587]], "relaxed_in": "r²SCAN", "starting_structure": "a calculated one from the Open Quantum Materials Database"}, "ground_state": {"method": "r²SCAN", "program": "our DFT code", "energy_above_hull_meV_per_atom": 41, "magnetic_order": "none"}, "notes_on_the_results": {"notes": ["VASP then ran DD-RSH-CAM on three of the defect's structures and on the perfect cell, with the atoms held. Those are the states that were stable in r²SCAN or might become so, and the hybrid hasn't tested any other charge. The valence-band top is the perfect cell's highest level, moved by r²SCAN's step from its k-point to the true top, and the gap of 6.4 eV is DD-RSH-CAM's by our DFT code. DD-RSH-CAM's share of exact exchange falls from 100% at short range to 24% at long range, which is the inverse of the crystal's electronic permittivity, and is half way between at 0.3 Å.", "As the Fermi level rises through the gap, the defect's charge goes from +1 to 0, then −1. (+1/0) lies 1.25 eV above the valence-band top and 5.16 eV below the conduction-band bottom. (0/−1) lies 1.41 eV above the valence-band top and 5.00 eV below the conduction-band bottom.", "Counting from the valence-band top, the study from r²SCAN's energies, in HSE06's gap of 4.9 eV, has (+1/0) unsettled at 0.15 eV; (0/−1) at 0.44 eV. That puts (0/−1) 4.44 eV below HSE06's conduction-band bottom. That study's energy at a charge of 0 isn't plain r²SCAN's, whose self-interaction tends to spread a carrier. The trapped hole's energy is taken from its orbital, as calculated in the same structure without that carrier.", "At a charge of −1, it has 4 O at 2.09 to 2.13 Å, where Zn had 4 O at 2.02 Å. At a charge of 0, with one unpaired electron and 78% of the atoms' spin on one O, it has 3 O at 2.00 Å, where Zn had 4 O at 2.02 Å (of which 1 O is now 2.50 Å away), and lies 0.3 Å off the site. At a charge of +1, it has 4 O at 1.98 to 2.18 Å, where Zn had 4 O at 2.02 Å, and lies 0.3 Å off the site, and 2 O atoms have moved 0.8 to 0.9 Å off their sites, and two O have formed a bond of 1.52 Å.", "At a charge of +1, DD-RSH-CAM leaves a force of 1.0 eV/Å, net of any in the perfect cell, on an atom, so that state might gain up to some tenths of an eV by relaxing. With self-interaction taken out, the study in r²SCAN traps a hole 0.44 eV from the valence-band top, at a charge of 0. Methods can differ by half an eV or more on such a carrier, even on one structure.", "The charge 0 is stable by only 0.08 eV, which is within this method's error, so it may not be stable at all. In our tests on nine oxides of Zn, Cd or main-group metals, DD-RSH-CAM's gap was always wider than the measured one, by 0.7 eV on average. So this gap may be too wide, and levels may lie nearer one edge or both than is given."]}, "run_times": {"this_property": ["Our DFT code, r²SCAN DFPT permittivity and Born charges with their ground state (14 atoms, 4×4×4 k-mesh, further k-points of its own for the field's response): 38 s on 4 vCPUs (AMD EPYC 7R43).", "Our DFT code, RPA@r²SCAN dielectric matrix at one q-point with its ground state (14 atoms, 4 k-points, 693 empty bands, 150 eV screening cutoff): 6 s on 16 vCPUs (AMD EPYC).", "Our DFT code, DD-RSH-CAM single point (14 atoms, 3×3×3 k-mesh): 6 s on 16 vCPUs (Intel Xeon 6975P-C).", "Our DFT code, r²SCAN single point (14 atoms, 4×4×4 k-mesh): 3 s on 4 vCPUs (AMD EPYC 9R45).", "Our DFT code, HSE06 single point (14 atoms, 3×3×3 k-mesh): 9 s on 16 vCPUs (AMD EPYC).", "Our DFT code, r²SCAN single point with band energies (14 atoms, 5×5×5 k-mesh, bands at 4 k-points): 6 s on 4 vCPUs (Intel Xeon Platinum 8375C).", "Our DFT code, r²SCAN DFPT Γ-point phonons, permittivity and Born charges with their ground state (14 atoms, 4×4×4 k-mesh, further k-points of its own for the field's response): 87 s on 4 vCPUs (Intel Xeon Platinum 8375C).", "pydefect, finite-size charge corrections, 13 runs: 2 to 3 s each on 4 vCPUs (AMD EPYC), summing to 32 s.", "Its runs, timed or not, include those on the perfect crystal, and the semilocal search for the defect's structures."]}}